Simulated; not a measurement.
{"formula": "Hf3GeO8", "space_group": "P-43m", "property": "relaxed structure and formation energy", "method": {"name": "r²SCAN", "program": "dft", "known_error": "On oxides and halides in our tests, it missed measured formation enthalpies by 0.07 eV per atom and volumes by 1% on average. Its competing phases and elements may have used one too. Put on one zero, their energies agreed within 0.13 meV per atom in nine of ten, but about one magnetic run in fifty ended in another state."}, "notes": ["A learned potential took the relaxation's first steps, and DFT finished it. No distortion of lower symmetry was looked for, except any that an order of spins or orbitals brings, so the crystal may be unstable against one.", "The values with spin–orbit coupling rest on a further run, with no atom moved. All the others leave it out.", "The hull is built from a list of measured and predicted phases of these elements, in the same method. Most of those were relaxed by a learned potential and then loosely by DFT, which in a few left the potential's cell as it was.", "In our tests the cohesive energies of 22 transition metals missed by 0.4 eV per atom on average, and a compound carries its elements' errors in proportion.", "A label such as O1 counts that element's sites, in the structure's order.", "The formation energy is relative to hcp Hf, diamond Ge and O₂ molecules.", "The gap in r²SCAN is typically 20 to 30% too narrow, by our tests."], "structure": {"cell": {"a": 5.036}, "sites": [["Hf", "3c", 0, 0.5, 0.5], ["Ge", "1a", 0, 0, 0], ["O", "4e", 0.2043, 0.2043, 0.2043], ["O", "4e", 0.6997, 0.6997, 0.6997]], "relaxed_in": "r²SCAN", "before_relaxation": {"source": "a calculated one from the Alexandria database", "space_group": "P-43m", "cell": {"a": 5.062}, "sites": [["Hf", "3c", 0, 0.5, 0.5], ["Ge", "1a", 0, 0, 0], ["O", "4e", 0.2059, 0.2059, 0.2059], ["O", "4e", 0.7002, 0.7002, 0.7002]]}}, "values": {"formation_energy_eV_per_atom": -3.302, "energy_above_hull_meV_per_atom": 13, "cohesive_energy_eV_per_atom": 7.11, "band_gap_eV": 4.9, "gap_is_direct": false, "least_direct_gap_eV": 4.93, "density_g_per_cm3": 9.57, "volume_Å3_per_atom": 10.65, "magnetic_order": "none", "formation_energy_with_spin_orbit_eV_per_atom": -3.297, "band_gap_with_spin_orbit_eV": 4.89, "least_direct_gap_with_spin_orbit_eV": 4.92, "dimensions_of_bonding": 3, "is_polar": false, "nearest_neighbours_Å": {"Ge–O": 1.78, "Hf–O": 2.08}, "neighbours": {"Hf": "8 O (4 at 2.08 and 4 at 2.34 Å) [distorted HfO₈ triangular dodecahedron]", "Ge": "8 O (4 at 1.78 and 4 at 2.62 Å) [GeO₄ tetrahedron]", "O1": "1 Ge at 1.78 Å and 3 Hf at 2.34 Å", "O2": "3 Hf at 2.08 Å and 1 Ge at 2.62 Å"}, "shortest_distances_of_other_pairs_Å": {"Hf–Hf": 3.56, "Hf–Ge": 3.56}, "lowest_mixture_of_other_formulas": [{"formula": "HfO2", "space_group": "P2_1/c", "share_of_atoms": 0.5, "formation_energy_eV_per_atom": -3.802, "structure_is_from": "the Materials Project"}, {"formula": "HfGeO4", "space_group": "I4_1/a", "share_of_atoms": 0.5, "formation_energy_eV_per_atom": -2.828, "structure_is_from": "the Materials Project"}], "energy_above_that_mixture_meV_per_atom": 13}, "notes_on_the_results": {"notes": ["Through its 8 O, Hf shares edges with 8 Hf and 4 Ge. Through its 8 O, Ge shares edges with 12 Hf.", "Another structure of this formula, one from the Materials Project in space group I-42m, lies 1 meV per atom below the crystal, which counts as a tie, and its volume is about 2% larger.", "No moments survive from a start with parallel spins.", "The band gap is indirect, from X to Γ. The least direct gap lies at Γ."]}, "run_times": {"relaxation_and_ground_state": ["The learned potential PET-MAD, first guess at the structure, which DFT may not use (12 atoms): 14 s on 4 vCPUs (AMD EPYC).", "r²SCAN single point, 3 runs (12 atoms): from 5 s (54 k-points) to 10 s (5×5×5 k-mesh, spin-polarised) on 4 vCPUs (AMD EPYC), summing to 23 s.", "r²SCAN relaxation (12 atoms, 5×5×5 k-mesh, 4 steps): 6 s on 4 vCPUs (AMD EPYC).", "r²SCAN single point with band energies, 3 runs (12 atoms, 5×5×5 k-mesh): from 8 s (bands at 7 k-points) to 9 s (bands at 13 k-points) on 4 vCPUs (AMD EPYC), summing to 26 s.", "r²SCAN+SOC single point with band energies (12 atoms, 54 k-points, bands at 10 k-points): 20 s on 4 vCPUs (AMD EPYC).", "Together these used 5.9 vCPU-minutes."]}}